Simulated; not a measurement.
{"fragment": "BOC(CH3)(CHC(CH3)(O))", "formula": "BC5H7O2", "face": "Ir(211)", "about": "Part of a network of reactions for the thermal atomic layer deposition of Ir on itself. The slab was cut from the crystal at rev-vdW-DF2's lattice (a = 3.859 Å), and is 8.5 Å thick, with its lowest 50% of atoms held. It has (111) terraces three atoms wide, between (100) steps. In rev-vdW-DF2's tests of this slab with Cl, CO and an adatom, a finer k-mesh than the energies' moved an energy of adsorption by up to 0.008 eV (0.4%), a wider cell (where the site was the same) by 0.009 eV (0.5%), and more held layers by 0.02 eV (1.2%), where the percentages are of those energies' mean size.", "method": "Plane-wave PAW DFT. rev-vdW-DF2 made the structures and vibrations, from starts that learned potentials proposed, and r²SCAN+rVV10, optB88-vdW and RPBE are single points on those structures. optB88-vdW is close kin to rev-vdW-DF2, so their agreement shows little, and RPBE has no dispersion, so it binds large fragments too weakly. A star marks what is adsorbed. Each fragment is alone in its cell on a clean face, where a film that grows is crowded and rough. Energies are electronic, with no zero-point energy unless they say so. The slab is Ir72, with its lowest 36 atoms held, in a cell of 1.09 nm² by 27.5 Å, with a dipole correction. Its k-mesh is 2×2 shifted for structures and 3×3 shifted for energies, which are extrapolated from a Gaussian smearing of 0.2 eV. Each energy had a search for lower electronic states. rev-vdW-DF2's also tested for a magnet, and the other methods have spin only where it found one. Free molecules and solids were relaxed in rev-vdW-DF2 too, in cells and meshes of their own, and each method has one cutoff for them and the slab. Atoms count as bonded within 1.22 times the sum of their covalent radii plus 0.1 Å, and hollows of different stacking aren't told apart. Wavenumbers are with the slab held still, so by the reduced mass the stretch of a bond to one of its atoms is too low, by up to about half where that atom is much the lighter.", "search": "The learned potential PET-MAD relaxed 112 starts, which were made by docking it at random sites. It then tried 96 changes to the lowest. Another learned potential relaxed 144 more starts. DFT relaxed 5 of the proposed structures.", "known_errors": ["Against 9 binding energies of H, O and small molecules on Ru, Rh and Ir, derived from measurements, the mean absolute error was 0.33 eV (29% of the mean size) in rev-vdW-DF2, 0.49 (43%) in r²SCAN+rVV10, 0.33 (29%) in optB88-vdW and 0.29 (25%) in RPBE. In rev-vdW-DF2, all of them were too strong. RPBE's error is mostly that of NH₃ and two alkanes, which it binds too weakly or not at all. In rev-vdW-DF2, 7 differences between them of over 0.2 eV (0.61 on average) were 25% off, and 100% had the right sign. So rev-vdW-DF2 missed our pass mark (0.2 eV and 25%, with differences under 50% off and 85% right in sign). Trends between faces are barely tested. No measured case had a halogen, a precursor or a large ligand, or was on Mo or a compound.", "A random 75 early fragments were searched again, about three times as hard and from another seed. In rev-vdW-DF2 that found a state over 0.1 eV lower (3% of a mean formation energy) in 6 of them, by at most 0.8 eV. The larger ones among them had had about 50 to 65 starts on PET-MAD, where later ones have 112."], "first_starts_that_became_something_else_on_PET-MAD": {"cyclo[BC(CH3)(CHC(CH3)(O))O]*": 15, "CH3CCHC(CH3)O* + BO*": 1}, "formation_energy_eV": {"reaction": "BH3(g) + 2 H2O(g) + 5 CH4(g) → BOC(CH3)(CHC(CH3)(O))* + 10 H2(g)", "rev-vdW-DF2": 0.79, "r²SCAN+rVV10": 0.97, "optB88-vdW": 0.91, "RPBE": 3.25, "range": "2.46 eV, 166% of their mean size (0.18 eV without RPBE)", "signs": "agree"}, "in_rev-vdW-DF2": {"bonded": "B to 4 Ir; C to 1 Ir (×2); O to 1 Ir", "bonds_to_the_slab_Å": {"B1–Ir(s)": [2.13, 2.26, 2.28, 2.29], "C3–Ir(s)": [2.14], "C8–Ir(s)": [2.18], "O15–Ir(s)": [2.09]}, "own_bonds_Å": {"B1–O2": 1.41, "O2–C3": 1.42, "C3–C4": 1.5, "C3–C8": 1.46, "C8–C10": 1.45, "C10–C11": 1.5, "C10–O15": 1.26}, "bader_charge_e": 0.07, "bader_charges_e": {"B1": 0.97, "O2": -1.28, "C3": 0.41, "C4": 0.04, "C8": -0.11, "C10": 0.84, "C11": 0.01, "O15": -1.06}, "work_function_eV": {"clean": 5.53, "with_it": 4.36}, "d_band_centre_of_the_bonded_atoms_when_clean_eV": -2.06, "largest_move_of_a_slab_atom_Å": 0.15, "wavenumbers_cm-1": "40 100 109 135 148 193 220 245 246 290 316 331 360 390 445 516 544 595 644 782 881 904 953 981 994 1001 1052 1132 1197 1226 1333 1347 1372 1395 1405 1416 1418 1518 2909 2939 2976 2999 3003 3050 3063", "poses_and_their_eV_above_it_on_the_structures_mesh": [["B to 4 Ir; C to 1 Ir (×2); O to 1 Ir", 0.0], ["B to 3 Ir; C to 1 Ir (×2); O to 1 Ir", 0.01], ["B to 4 Ir; C to 1 Ir (×2); O to 1 Ir", 0.1], ["B to 4 Ir; C to 1 Ir (×3); O to 1 Ir", 0.17], ["B to 3 Ir; C to 1 Ir (×3); O to 1 Ir", 0.22]], "structure_Å": "B1 0.00 0.00 0.34; O2 -0.01 0.40 1.69; C3 -1.41 0.46 1.88; C4 -1.86 1.79 2.40; H5 -1.55 2.59 1.71; H6 -2.95 1.83 2.53; H7 -1.36 1.97 3.37; C8 -2.12 -0.77 2.27; H9 -3.06 -0.58 2.80; C10 -1.42 -1.97 2.71; C11 -1.88 -2.62 3.98; H12 -1.21 -3.45 4.24; H13 -1.95 -1.90 4.80; H14 -2.90 -3.02 3.81; O15 -0.47 -2.51 2.10; Ir(s) 1.36 -0.42 -1.26; Ir(s) -0.76 1.30 -1.35; Ir(s) -2.24 -0.42 0.12; Ir(s) -0.09 -2.26 0.06"}, "run_times": ["a search for a fragment's poses with the learned potential PET-MAD (87 atoms): 890 s on 16 vCPUs (Intel Xeon).", "relaxations with a learned potential, and not DFT (87 atoms): 47 s on one shared H100.", "rev-vdW-DF2 relaxation of a slab, 6 runs (72 to 87 atoms): 37 to 347 s each on 16 vCPUs (AMD EPYC, Intel Xeon).", "rev-vdW-DF2 single point on a slab, with a search for lower electronic states, 4 runs (72 to 87 atoms): 43 to 1,115 s each on 16 vCPUs (AMD EPYC, Intel Xeon).", "r²SCAN+rVV10 single point on a slab, with a search for lower electronic states, 2 runs (72 to 87 atoms): 302 to 479 s each on 16 vCPUs (AMD EPYC, Intel Xeon).", "optB88-vdW single point on a slab, with a search for lower electronic states, 2 runs (72 to 87 atoms): 76 to 79 s each on 16 vCPUs (AMD EPYC).", "RPBE single point on a slab, with a search for lower electronic states, 2 runs (72 to 87 atoms): 53 to 80 s each on 16 vCPUs (AMD EPYC, Intel Xeon).", "rev-vdW-DF2 force constants of an adsorbate by finite differences in the DFT code, 3 runs (87 atoms): 710 to 1,221 s each on 16 vCPUs (AMD EPYC, Intel Xeon)."]}